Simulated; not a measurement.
{"formula": "AgCo(SO4)2", "space_group": "P-1", "property": "surface energy and band edges", "of": {"face": "(1 0 -1)", "termination": "half a plane of CoO2, with O at 0.77 Å beneath it as cut"}, "method": {"name": "r²SCAN+U (U = 2.3 eV on Co) on a slab", "program": "dft"}, "notes": ["The cut leaves half of one plane on each side, and a face that ends in a whole plane can have very different values.", "The cut breaks 11.4 Ag–O (2.75 to 3.01 Å) and 8.6 Co–O (1.96 to 2.00 Å) bonds per nm², for the two new faces together.", "In the slab's middle, the orbitals that have a U started from the crystal's own filling. Near its faces they went on from a thinner slab's, which had started from that too. The free atoms were slightly shaken. The outer ions' other fillings weren't searched, and one may lie lower.", "The slab is bare and stoichiometric. A learned potential (PET-OMat) chose its cut and starting positions, from which r²SCAN+U relaxed it, with its middle held.", "The remaining notes are on the crystal's structure and ground state.", "The crystal's structure is within 0.1 Å of space group R-3.", "In our tests on oxides, the gap in r²SCAN with a U missed measured ones by 0.5 eV on average, and was about as often too wide as too narrow.", "r²SCAN+U can choose the wrong magnetic order, or give one to a crystal that really has none.", "With a U, an order of the d orbitals can distort a crystal far more than it really does."], "caution": "Some of these results are doubtful; see the notes after them.", "structure": {"cell": {"a": 4.674, "b": 4.717, "c": 7.769, "alpha": 90.38, "beta": 107.23, "gamma": 119.66}, "sites": [["Ag", "1a", 0, 0, 0], ["Co", "1g", 0, 0.5, 0.5], ["S", "2i", 0.4884, 0.2404, 0.7324], ["O", "2i", 0.1567, 0.2408, 0.6627], ["O", "2i", 0.2464, 0.4955, 0.3357], ["O", "2i", 0.3793, 0.6929, 0.068], ["O", "2i", 0.4261, 0.9133, 0.663]], "relaxed_in": "r²SCAN+U (U = 2.3 eV on Co)", "starting_structure": "a calculated one from the Alexandria database", "slab": {"atoms": 144, "thickness_A": 23.9, "surface_cell": {"a": 7.79, "b": 9.43, "gamma": 107.7}}}, "values": {"surface_energy_J_per_m2": null, "ionisation_energy_eV": null, "electron_affinity_eV": null}, "ground_state": {"method": "r²SCAN+U", "program": "dft", "energy_above_hull_meV_per_atom": 46, "magnetic_order": "antiferromagnetic", "kind_of_order_is_decided_in_this_method": false}, "notes_on_the_results": {"notes": ["Those differ slightly, which adds to the error of any difference between the runs, and can by itself fail a check.", "The slab, or the cell that it's set against, may not have kept the crystal's state of spins and orbitals. So its figures are unreliable, and none is given as a value.", "The remaining notes are on the crystal's structure and ground state.", "The crystal's relaxation began in space group R-3 with 12 atoms in the primitive cell, and didn't keep that symmetry.", "Another structure of this formula, one built by analogy with a form of AgRhS₂O₈, in space group C2/m, lies 43 meV per atom below the crystal."], "on_the_method": {"known_error": "None applies, since it gives no value."}}, "run_times": {"this_property": ["The learned potential PET-OMat, first guess at the structure, which DFT may not use (24 atoms): 16 s on 4 vCPUs (AMD EPYC).", "The learned potential PET-OMat, screening and relaxations of candidate slabs, 6 runs: from 9 s (at most 96 atoms) to 17 min (at most 96 atoms, 12 faces) on 16 vCPUs, summing to 42 min.", "r²SCAN+U single point, 12 runs (spin-polarised): from 17 s (24 atoms, 108 k-points) to 13 min (72 atoms, 84 k-points, cell with vacuum) on 16 vCPUs, summing to 48 min.", "r²SCAN+U single point, 2 runs (spin-polarised, cell with vacuum): 14 min (72 atoms, 84 k-points) and 33 min (288 atoms, 6 k-points) on 32 vCPUs (AMD EPYC).", "r²SCAN+U relaxation in a fixed cell, 10 runs (spin-polarised): from 2.7 min (48 atoms, 15 k-points, cell with vacuum, 14 steps) to 36 min (120 atoms, 9 k-points, cell with vacuum, 13 steps) on 16 vCPUs, summing to 2.4 h.", "r²SCAN+U single point with band energies, 4 runs (spin-polarised): from 12 s (24 atoms, 72 k-points, bands at 1 k-point) to 12 min (144 atoms, 12 k-points, bands at 17 k-points, cell with vacuum) on 16 vCPUs, summing to 17 min.", "r²SCAN+U relaxation in a fixed cell, with its SCF unconverged (72 atoms, 9 k-points, spin-polarised, cell with vacuum): 12 min on 16 vCPUs (AMD EPYC).", "r²SCAN+U relaxation in a fixed cell (72 atoms, 9 k-points, spin-polarised, cell with vacuum, 24 steps): 3.8 h on 32 vCPUs (AMD EPYC).", "r²SCAN+U single point, out of memory (288 atoms, 18 k-points, spin-polarised, cell with vacuum): 15 s on 32 vCPUs (Intel Xeon).", "HSE06 single point with band energies (24 atoms, 30 k-points, bands at 4 k-points, spin-polarised): 87 s on 16 vCPUs (AMD EPYC).", "Together these used 217 vCPU-hours.", "These runs were for 4 cuts of its faces together."]}}